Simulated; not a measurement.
{"formula": "ScMnSn", "space_group": "P-62m", "property": "magnetocrystalline anisotropy and orbital moments", "method": {"name": "r²SCAN with spin–orbit coupling, in the projected form, by second variation, summed by tetrahedra, without the spins' canting", "program": "dft", "known_error": "On 20 ferromagnetic metals in our tests, given their measured structures and orders, it had the measured easy direction for 16 and the anisotropy constant within a factor of two for 10, but another order can reverse its sign. r²SCAN has no unique form for spins that can tilt. On 60 random magnets with small cells, in the DFT code but with smearing, older PAW data and coarser k-meshes, the spin–orbit part in its multicollinear form, which we trust less, differed from the projected form's by a median of 21%, and had the other sign for 6."}, "notes": ["These values belong to the calculated collinear order, which may well not be the real one, and another order would have others.", "The anisotropy is for 0 K, and includes the dipolar energy. We haven't tested the orbital moments against measurements.", "An element's sites are numbered as they come in the structure.", "The remaining notes are on the crystal's structure and ground state.", "r²SCAN can give a metal moments that are too large, or that the real one lacks, and can choose the wrong order.", "r²SCAN's large moments on Mn made several metals' volumes over 5% too large in our tests."], "caution": "The crystal's structure or ground state is in some doubt; see the notes after the results.", "structure": {"cell": {"a": 7.042, "c": 4.302}, "sites": [["Sc", "3f", 0.429, 0, 0], ["Mn", "3g", 0.763, 0, 0.5], ["Sn", "1a", 0, 0, 0], ["Sn", "2d", "1/3", "2/3", 0.5]], "relaxed_in": "r²SCAN", "starting_structure": "a calculated one from the Open Quantum Materials Database"}, "values": {"anisotropy_constant_MJ_per_m3": 0.26, "anisotropy_energy_meV_per_magnetic_atom": 0.1, "easy_axis": "[1 0.61 0]", "hard_axis": "c", "direction_is_clear_of_the_k_point_error": true, "orbital_moments_μB": {"spins along [1 0.61 0]": {"Sc": -0.004, "Mn": 0.02, "Sn2": 0.002}, "spins along [−0.15 1 0]": {"Sc": -0.004, "Mn": 0.016, "Sn2": 0.003}}}, "ground_state": {"method": "r²SCAN", "program": "dft", "energy_above_hull_meV_per_atom": 8, "magnetic_order": "antiferromagnetic", "kind_of_order_is_decided_in_this_method": false}, "notes_on_the_results": {"notes": ["In the calculated order, spins are opposed in 2/3 of the Mn–Mn pairs at 2.89 Å. The real crystal's pattern can be another.", "Spin–orbit coupling is added to the collinear state by second variation. In r²SCAN the spin moments within atomic spheres are Sc ±0.35, ±0.11 and ±0.04; Mn ±3.84, ±3.80 and ±3.77; Sn2 ±0.05 and 0.00 μB. The magnetic atoms are taken to be those of Mn.", "The easiest direction is [1 0.61 0]. Spins along [−0.15 1 0] cost 0.101 meV per magnetic atom more, and along c, the hardest, 0.184. The barrier between the first two is K = 0.263 MJ/m³, to within about 0.004 from the k-points and how they are summed. The order has less symmetry than the crystal, and this is for the domain whose spins are reversed by the shortest step along [110] and kept by that along a.", "In meV per magnetic atom, the energy along [−0.15 1 0] less that along [1 0.61 0] is made of +0.039 from spin–orbit coupling in second variation with smearing, +0.001 from removing the smearing and +0.061 from the dipolar fields between the atoms (without a sample's shape). Half the change in each element's spin–orbit energy is Sc −0.007, Mn +0.029, Sn +0.017. That splits what two elements cause together equally between them, and would add up to the first part if second order were exact.", "Orbital moments are means over a site's atoms, projected on orthogonalised (Löwdin) atomic orbitals, in second variation, and positive where parallel to the atom's spin.", "The dipolar part is summed over the spin density of the run without spin–orbit coupling. It leaves out each atom's field on itself, taking an atom to be all the points that lie nearest to it. With touching spheres as the atoms, it would be +0.060 meV per magnetic atom, in place of +0.061.", "In its projected form, r²SCAN sees the spin density only along the direction that is being tested, so a tilt of the spins away from that direction has no exchange field. Symmetry lets the spins cant when they lie along some of these directions. The projected form leaves out the energy of that canting, which can exceed the whole anisotropy, and reverse its sign.", "The finest k-mesh has 1,080 points. The directions' energies are summed on it by tetrahedra, which have no smearing but converge more slowly with the k-mesh. The density, the spin and orbital moments and the elements' shares have a Gaussian smearing of 0.1 eV. The PAW data and the cutoff, of 528 eV, are the defaults of the DFT code.", "The remaining notes are on the crystal's structure and ground state.", "The crystal lies 8 meV per atom above another structure of this formula, one built by analogy with a form of ScNiSn, in space group Pnma.", "A non-collinear magnetic order, of which none was calculated, is likely to be lower.", "In its magnetic order, a distortion strains the crystal by up to 0.4% and shifts atoms by up to 0.05 Å, which is averaged out in the structure that is given."]}, "run_times": {"this_property": ["r²SCAN single point (18 atoms, 135 k-points, spin-polarised): 63 s on 8 vCPUs (Intel Xeon).", "NumPy and SciPy, dipolar sum over the spin density: 12 s on 8 vCPUs (Intel Xeon).", "r²SCAN single point with force-theorem magnetic anisotropy, continued from the converged state (18 atoms, 135 k-points, 1,080-point k-mesh for the non-self-consistent bands, spin-polarised): 18 min on 8 vCPUs (Intel Xeon).", "Together these used 2.6 vCPU-hours."]}}